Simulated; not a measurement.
{"formula": "Rh", "space_group": "Fm-3m", "property": "relaxed structure and ground state", "method": {"name": "vdW-DF3-opt2", "program": "VASP 6.6.1", "in_general": "The crystal is relaxed with density functional theory in VASP, a plane-wave PAW code, using vdW-DF3-opt2, a nonlocal van der Waals functional, with spin. DFT starts from a learned potential's guess (PET-MAD or PET-OMat) where that lies near the starting structure, and from the starting structure too where the guess goes far. A few collinear magnetic orders are tried wherever a moment survives, and the relaxation keeps the starting symmetry unless such an order lowers it. All this is at 0 K, for perfectly ordered crystals, without zero-point energy, spin–orbit coupling or a Hubbard U. VASP gives the energies, forces and stresses, and our own optimiser moves the atoms and the cell, with the stress corrected for the finite cutoff."}, "values": {"volume_Å3_per_atom": 13.77, "density_g_per_cm3": 12.41, "formation_energy_eV_per_atom": 0.0, "band_gap_eV": 0.0, "magnetic_order": "none"}, "structure": {"cell": {"a": 3.805}, "sites": [["Rh", "4a", 0, 0, 0]], "relaxed_in": "vdW-DF3-opt2", "starting_structure": "a measured one from the Crystallography Open Database", "before_relaxation": {"space_group": "Fm-3m", "cell": {"a": 3.803}, "sites": [["Rh", "4a", 0, 0, 0]]}}, "measured": ["Measured at an unlisted temperature: a = 3.803 Å (Wyckoff, Crystal Structures, volume 1, 1963; COD 9008482). The relaxed volume is 0.2% larger."], "notes_on_the_results": {"notes": ["Relaxed Rh: space group Fm-3m, 1 atom in the primitive cell, 13.77 Å³ per atom, 12.41 g/cm³", "Neighbours: Rh has 12 Rh at 2.69 Å [cuboctahedron].", "Formation energy: 0.000 eV per atom, from fcc Rh (space group Fm-3m).", "Magnetism: no moments. No lower state came from starting with parallel or opposed spins.", "Band gap (vdW-DF3-opt2): none, so it is a metal. The density of states at the Fermi level, averaged over about 0.1 eV, is 1.30 per eV per atom."]}, "run_times": {"this_calculation": ["VASP, vdW-DF3-opt2 single point, 5 runs (light settings): from 8 s (1 atom, 14×14×14 k-mesh) to 45 s (2 atoms, 1,372 k-points, spin-polarised) on 16 vCPUs, summing to 1.7 min.", "The learned potential PET-OMat, finite-difference Hessian to precondition DFT's relaxation, 2 runs (1 atom): 13 s each on 4 vCPUs (Intel Xeon).", "VASP, vdW-DF3-opt2 relaxation, 2 runs (1 atom, 3 steps): 32 s (15×15×15 k-mesh) and 47 s (20×20×20 k-mesh) on 16 vCPUs.", "VASP, vdW-DF3-opt2 single point with band energies (1 atom, 15×15×15 k-mesh, bands at 256 k-points): 82 s on 16 vCPUs (AMD EPYC).", "Together these used 72 vCPU-minutes."]}}